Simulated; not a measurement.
{"formula": "In3GaO6", "space_group": "R-3", "property": "point defect", "of": {"defect": "interstitial H"}, "method": {"name": "HSE06 supercell at one k-point, with the atoms held where r²SCAN left them after a search in PBEsol, and corrected for its size", "program": "VASP 6.6.1, with our DFT code for the band gap and the permittivities, and pydefect 0.10.1 for the correction", "known_error": "Hydrogen's levels were 0.09 eV from measured ones on average in eight semiconductors."}, "notes": ["Charges from +1 to −1 were calculated, in a supercell of 80 atoms whose images lie 10.6 Å apart. There, at one mean-value k-point, away from Γ, VASP relaxed twelve defect structures with PBEsol, and then, with r²SCAN, the best at each charge that the defect held. A relaxation stops, often at its first step in the second functional, once it is predicted to gain under 4 meV more in the first or 8 meV in the second, and that gain is counted. One that runs out of steps may have up to 50 meV left. The size correction (after Kumagai and Oba) uses a static permittivity of 10.4 to 11.8 by axis.", "Only its likeliest places were calculated, so a lower one may have been missed. Only the nearest neighbours are listed, so longer bonds may be left out.", "The remaining notes are on the crystal's structure and ground state.", "The gap of an oxide of Zn, Cd, In or tetravalent Sn in r²SCAN is often half the real one."], "caution": "Some of these results are doubtful; see the notes after them.", "values": {"host_band_gap_eV": 3.0, "stable_charges": [1, 0], "transition_levels": [{"charges": "+1/0", "above_valence_band_eV": 2.97, "below_conduction_band_eV": 0.02, "kind": "shallow donor"}]}, "structure": {"cell": {"a": 8.94, "c": 10.578}, "sites": [["In", "18f", 0.0426, 0.2667, 0.2067], ["Ga", "3a", 0, 0, 0], ["Ga", "3b", 0, 0, 0.5], ["O", "18f", 0.0241, 0.2036, 0.4026], ["O", "18f", 0.0268, 0.185, 0.883]], "relaxed_in": "r²SCAN", "starting_structure": "a calculated one from the Alexandria database"}, "ground_state": {"method": "r²SCAN", "program": "our DFT code", "energy_above_hull_meV_per_atom": 20, "magnetic_order": "none"}, "notes_on_the_results": {"notes": ["VASP then ran HSE06 on two of the defect's structures and on the perfect cell, with the atoms held. Those are the states that were stable in r²SCAN or might become so, and the hybrid hasn't tested any other charge. The valence-band top is the perfect cell's highest level, moved by r²SCAN's step from its k-point to the true top, and the gap of 3.0 eV is HSE06's by our DFT code.", "As the Fermi level rises through the gap, the defect's charge goes from +1 to 0. (+1/0) is shallow: no deeper state of its electron was found, and a hydrogen-like model with a calculated band mass of 0.22 free-electron masses binds it by roughly 0.023 eV. No negative state was found to be stable in the gap.", "Counting from the valence-band top, the study from r²SCAN's energies, in the same gap, has (+1/0) shallow, about 0.023 eV from the conduction-band bottom by a hydrogen-like model.", "At a charge of +1, it has 1 O at 0.98 Å.", "In HSE06 some of the charge is in a band at a charge of 0, so that state is left out.", "These further numbers aren't settled. A state at a charge of 0 isn't counted, since some of the charge is in a band. If it is counted, then by HSE06's own states, at +1 and 0, (+1/0) lies 0.60 eV inside the conduction band. The energy of so spread an electron depends on the cell. At its one k-point, the perfect crystal's lowest empty level lies 0.91 eV above the conduction-band bottom, and the electron gains up to 0.13 eV by exchange with itself.", "A shallow level's depth isn't the hybrid's own, since the model takes its mass and permittivity from the study in r²SCAN. HSE06 often makes so wide a gap too narrow, by a few tenths of an eV or, in the widest, by over 2 eV, so levels may lie further from one edge or both than is given, and one just inside the true gap may be missed."]}, "run_times": {"this_property": ["Our DFT code, r²SCAN single point (20 atoms, 54 k-points): 14 s on 4 vCPUs (Intel Xeon).", "Our DFT code, HSE06 single point with band energies (20 atoms, 54 k-points, bands at 2 k-points): 84 s on 16 vCPUs (AMD EPYC).", "Our DFT code, r²SCAN single point with band energies (20 atoms, 81 k-points, bands at 4 k-points): 14 s on 4 vCPUs (AMD EPYC).", "Our DFT code, r²SCAN DFPT Γ-point phonons, permittivity and Born charges with their ground state (20 atoms, 54 k-points, further k-points of its own for the field's response): 79 s on 16 vCPUs (AMD EPYC).", "pydefect, finite-size charge corrections, 13 runs: 2 to 3 s each on 4 vCPUs, summing to 32 s.", "Its runs, timed or not, include those on the perfect crystal, and the semilocal search for the defect's structures."]}}